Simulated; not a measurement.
{"what": "the Ga 2p, Al 2p and N 1s XPS lines at a defect", "defect": "a vacancy of N", "place": "1.6 Å into the Al₀.₂₅Ga₀.₇₅N from interface 2, the N face, (000-1), of GaN against Al₀.₂₅Ga₀.₇₅N", "stack": "Al₀.₂₅Ga₀.₇₅N on GaN(0001)", "series": ["XPS lines: the N vacancy in a stack of Al₀.₂₅Ga₀.₇₅N on GaN(0001), by its depth at interface 2, the N face, (000-1), of GaN against Al₀.₂₅Ga₀.₇₅N"], "model": "The clean cell has 320 atoms and is 12.7 × 11.0 Å in the plane. It repeats 13 Å of GaN and 13 Å of Al₀.₂₅Ga₀.₇₅N, with no vacuum. The cell is a coherent (0001) superlattice of 13 Å of GaN and 13 Å of Al₀.₂₅Ga₀.₇₅N, with GaN's r²SCAN lattice constant in the plane (a = 3.184 Å). The Al₀.₂₅Ga₀.₇₅N is stretched by 0.7%. An alloy is ordered, so that each site's four neighbours have their sublattice's mean composition, and its band edges differ somewhat from a random one's. The stack has no carriers to screen its interfaces' polarisation charges, so each layer has a field, and there is no electron gas. It was built from the ideal lattices, and r²SCAN relaxed its atoms and its period.", "method": "XPS binding energies by ΔSCF in VASP 6.6.1, with plane waves to 420 eV and PAW potentials, in the screened hybrid HSE06, the meta-GGA r²SCAN and the GGA PBEsol, each self-consistent. A binding energy is the total energy with one core electron taken from one atom, less the ground state's, with the atoms held. The valence electrons relax about the hole. The hole is spherical and has no spin, and the other core electrons are frozen, so there are no multiplets, spin–orbit splittings, satellites or widths. The structures were relaxed beforehand in our DFT code's HSE06. The runs have the one k-point (¼, ¼, ¼). The electron leaves the cell, and the hole's periodic images are removed by this study's own solution of Komsa and Pasquarello's model, with the layers' calculated optical permittivities. That leaves a lone hole at its nearest interface, with the thick layer on each side going on for ever, and with any layer of under 8.5 Å between them as it is. No layer has free carriers. The defect has the lowest form that a search found near its site, from starts that were built by rule or proposed by learned potentials. It's named as it was built, and its bonds show what it became. Only a few of the added and near atoms have a hole. Most near ones were picked for a bond to an added atom or for the largest change of their potential in our DFT code, so they aren't typical. Each charge has the spin that a search for lower electronic states found in our DFT code, and keeps it with the hole. Of the charges that stayed at the defect, those given are up to three that HSE06 has lowest as the Fermi level crosses the gap of GaN, with the one at its top, and the neutral one of a bare O vacancy. None under −4 was tried, and those over +4 only for some impurities and added protons. The defect's own images are removed by that model too, with static permittivities, and its cell is lined up with the clean stack at the far atoms. The PAW files are Al_GW, Ga_d and N. VASP's warning from BRMIX comes once, as a charged cell's run starts from neutral atoms' densities, and is harmless there. Where mixing didn't settle, a run went on by direct minimisation, and any error from FEXCP is that first try's.", "known_errors": "Against measurements, this study's HSE06 values (r²SCAN's at metals) were off on average by 0.32 eV (28.4%) in 55 shifts of atoms at interfaces or defects (with the right sign in 50 of the 51 of 0.3 eV or more), 0.33 eV (12.1%) in 16 shifts between layers (with the right sign in 16 of the 16 of 0.3 eV or more) and 0.42 eV (42% of a typical shift of 1 eV) in 38 lines counted from another element's or from a metal's Fermi level. Our marks are 25% with nine right signs in ten for each of the first two groups, and 0.5 eV for the third. By those, the first misses. Without GeO₂'s values, whose miss led us to change Ge's PAW file, the first group was 0.29 eV (26.6%) off, and the first misses. 49 more measured values have no calculated one. A measured peak's assignment to a bonding is itself often inferred, and some were measured on another shell, as Ga's and Ge's 3d. Of the shifts in the first two groups, Ga's 6 were 0.39 eV (55%) off, too small. As a test of the frozen core, HSE06's shifts between gas molecules were set against all-electron ΔSCF in PySCF: Ga 2p was, on average over 2 shifts, 0.08 eV (5%) too large; Al 2p was, on average over 2 shifts, 0.15 eV (12%) off; N 1s was, on average over 5 shifts, 0.07 eV (2%) off. In r²SCAN, a cell of twice the area moved six shifts in three clean stacks by up to 0.04 eV (4% of a shift of 1 eV), and a 4 × 4 mesh of k-points by up to 0.01. A shift between two layers includes this model's interface dipole. Its error can only be judged from the band offsets, which have the functional's own error too. Over this study's defects the size checks average 0.02, 0.03 and 0.07 eV at charges 0, ±1 and ±2 (about 9, 3 and 6% of the initial-state changes), though far-reaching forms have none. At ±3 and ±4, where few have one, the correction for the defect's images averages 0.4 eV (25%). No higher charge has one, so those are the least sure. ", "notes": ["In HSE06, r²SCAN and PBEsol the hole on Al306 in charge 0 moves the unpaired electrons among the defect's atoms, which is counted in its screening, though sudden photoemission need not do that.", "An unpaired electron splits the lines of the atoms that it lies on, and the values are of the mean.", "No value is given where the hole pulls an empty level under the filled ones, and draws electrons into it, which sudden photoemission need not do. That is so in r²SCAN and PBEsol for Ga320 in charge +3.", "A hole and its periodic images can pull an empty level under the filled ones, and the lowest state then has electrons in that level, which sudden photoemission need not put there. Where that happened or was likely, or the run didn't settle, the value is instead that of the state which direct minimisation reaches from the ground state's orbitals, with no empty bands, of which VASP warns. That is so in PBEsol for Al306 in charge +3."], "conventions": "A shift is positive where the binding energy is higher, and counts from a layer's mean line in the clean stack: Ga 2p and N 1s from that of the GaN and Al 2p from that of the Al₀.₂₅Ga₀.₇₅N. A mean line is that of the layer's regular inner atoms, with their mean initial state and the mean screening of up to three of them. A shift's initial-state part is that of the core's Kohn–Sham level in the ground state, and its final-state part is the rest, which comes from how the hole is screened. Each binding energy is calculated as a difference from the same line in a gas, and put on an absolute scale by the measured Al 2p at 79.33 eV in Al(C₅H₇O₂)₃ (as given in Schaaf, Lawrence Berkeley Laboratory preprint LBL-4176, 1975, on an old scale that is probably about 0.2 eV low) and N 1s at 405.56 eV in NH₃ (as given in Huang, J. Chem. Theory Comput., 20, 7990, 2024). A shift uses no measured value. The valence edge of GaN is its bulk's, at the layer's middle in the clean stack, in each functional's own bands, and a crystal's includes spin–orbit coupling. Its distance from this cell's last filled level is our DFT code's, with r²SCAN's for PBEsol. A measurement from the Fermi level is higher by that level's height over the edge. An IAO charge is an atom's charge in our DFT code's intrinsic atomic orbitals, in HSE06, without the hole. Atoms keep their numbers in the clean stack. A depth counts from the plane that divides two layers, which an interface's own atoms can lie on either side of. Interface 1 is the Ga face, (0001), of GaN under Al₀.₂₅Ga₀.₇₅N. Interface 2 is the N face, (000-1), of GaN against Al₀.₂₅Ga₀.₇₅N. Added atoms follow the last. A change is an atom's binding energy with the defect, less its own in the clean stack. Places in Å count from the defect's centre, with z across the layers. A size check is what a cell of twice the area, relaxed again, would add to a line's initial-state part, going by the potential at that atom in our DFT code's HSE06. The values don't include it.", "mean_lines_of_the_clean_stack": [{"line": "Ga 2p", "layer": "GaN", "inner_atoms": 48, "of_which_a_hole_counts_in_the_mean": 1, "shift_eV": "the zero", "Ga 2p binding energy from the valence edge of GaN, less that of gaseous GaCl₃ from the vacuum, eV": {"HSE06": -11.14, "r²SCAN": -10.56, "PBEsol": -10.24}, "standard_deviation_of_their_initial_state_shifts_in_PBEsol_eV": 0.02, "slope_of_the_layer's_initial_state_shifts_along_z_in_PBEsol_eV_per_nm": 0.08, "part of the line that is screening by the other layers, in the continuum model, eV": 0.0}, {"line": "N 1s", "layer": "GaN", "inner_atoms": 48, "of_which_a_hole_counts_in_the_mean": 1, "shift_eV": "the zero", "N 1s binding energy from the valence edge of GaN, eV": {"HSE06": 395.25, "r²SCAN": 395.71, "PBEsol": 396.17}, "standard_deviation_of_their_initial_state_shifts_in_PBEsol_eV": 0.02, "slope_of_the_layer's_initial_state_shifts_along_z_in_PBEsol_eV_per_nm": 0.08, "part of the line that is screening by the other layers, in the continuum model, eV": 0.0}, {"line": "Al 2p", "layer": "Al₀.₂₅Ga₀.₇₅N", "inner_atoms": 12, "of_which_a_hole_counts_in_the_mean": 1, "shift_eV": "the zero", "Al 2p binding energy from the valence edge of GaN, eV": {"HSE06": 71.57, "r²SCAN": 72.12, "PBEsol": 72.41}, "standard_deviation_of_their_initial_state_shifts_in_PBEsol_eV": 0.02, "slope_of_the_layer's_initial_state_shifts_along_z_in_PBEsol_eV_per_nm": -0.09, "part of the line that is screening by the other layers, in the continuum model, eV": 0.0}, {"line": "Ga 2p", "layer": "Al₀.₂₅Ga₀.₇₅N", "inner_atoms": 36, "of_which_a_hole_counts_in_the_mean": 1, "shift_eV": {"HSE06": 0.1, "r²SCAN": 0.1, "PBEsol": 0.1}, "Ga 2p binding energy from the valence edge of GaN, less that of gaseous GaCl₃ from the vacuum, eV": {"HSE06": -11.04, "r²SCAN": -10.46, "PBEsol": -10.14}, "standard_deviation_of_their_initial_state_shifts_in_PBEsol_eV": 0.02, "slope_of_the_layer's_initial_state_shifts_along_z_in_PBEsol_eV_per_nm": -0.09, "part of the line that is screening by the other layers, in the continuum model, eV": 0.0}, {"line": "N 1s", "layer": "Al₀.₂₅Ga₀.₇₅N", "inner_atoms": 48, "of_which_a_hole_counts_in_the_mean": 1, "shift_eV": {"HSE06": -0.06, "r²SCAN": -0.05, "PBEsol": -0.06}, "N 1s binding energy from the valence edge of GaN, eV": {"HSE06": 395.19, "r²SCAN": 395.66, "PBEsol": 396.1}, "standard_deviation_of_their_initial_state_shifts_in_PBEsol_eV": 0.03, "slope_of_the_layer's_initial_state_shifts_along_z_in_PBEsol_eV_per_nm": -0.09, "part of the line that is screening by the other layers, in the continuum model, eV": 0.0}], "the_same_atoms_in_the_clean_stack": [{"atom": "Ga320", "place": "1.0 Å into the Al₀.₂₅Ga₀.₇₅N from interface 2", "bonds_angstrom": {"N292": 1.95, "N16": 1.953, "N294": 1.956, "N299": 1.956}, "iao_charge": 0.85, "Ga 2p shift, eV": {"HSE06": 0.03, "r²SCAN": 0.04, "PBEsol": 0.04}, "parts_of_PBEsol's_shift_eV": {"initial_state": 0.0, "final_state": 0.04}}, {"atom": "Al306", "place": "1.0 Å into the Al₀.₂₅Ga₀.₇₅N from interface 2", "bonds_angstrom": {"N294": 1.899, "N302": 1.9, "N298": 1.9, "N2": 1.9}, "iao_charge": 1.08, "Al 2p shift, eV": {"HSE06": -0.02, "r²SCAN": -0.02, "PBEsol": -0.02}, "parts_of_PBEsol's_shift_eV": {"initial_state": -0.02, "final_state": 0.0}}, {"atom": "N290", "place": "1.6 Å into the Al₀.₂₅Ga₀.₇₅N from interface 2", "bonds_angstrom": {"Al274": 1.894, "Ga318": 1.949, "Ga314": 1.95, "Ga310": 1.95}, "iao_charge": -0.91, "N 1s shift, eV": {"HSE06": -0.14, "r²SCAN": -0.13, "PBEsol": -0.14}, "parts_of_PBEsol's_shift_eV": {"initial_state": -0.27, "final_state": 0.13}}], "with_the_defect": [{"charge": "+3", "net_spin_moment_mu_B": 0, "Fermi levels at which our DFT code's HSE06 has it lowest of the charges that stayed at the defect, in eV over the valence edge of GaN where that layer comes nearest, in a gap of 3.21 eV": [0.0, 0.44], "place": "1.6 Å into the Al₀.₂₅Ga₀.₇₅N from interface 2", "atoms_with_a_hole": [{"atom": "Ga320", "which": "2.4 Å from the defect's centre", "place": "0.8 Å into the Al₀.₂₅Ga₀.₇₅N from interface 2", "bonds_angstrom": {"N292": 1.864, "N16": 1.867, "N299": 1.868}, "bond_angles_degrees": [117, 119, 119], "iao_charge": 0.89, "Ga 2p shift, eV": {"HSE06": 1.95}, "change_eV": {"HSE06": 1.93}, "size_check_eV": 0.03}, {"atom": "Al306", "which": "2.4 Å from the defect's centre", "place": "0.8 Å into the Al₀.₂₅Ga₀.₇₅N from interface 2", "bonds_angstrom": {"N2": 1.813, "N302": 1.814, "N298": 1.816}, "bond_angles_degrees": [119, 119, 120], "iao_charge": 1.12, "Al 2p shift, eV": {"HSE06": 1.81, "r²SCAN": 1.64, "PBEsol": 1.58}, "parts_of_PBEsol's_shift_eV": {"initial_state": 1.68, "final_state": -0.1}, "change_eV": {"HSE06": 1.83, "r²SCAN": 1.66, "PBEsol": 1.6}, "parts_of_PBEsol's_change_eV": {"initial_state": 1.7, "final_state": -0.1}, "size_check_eV": 0.02}, {"atom": "N290", "which": "3.2 Å from the defect's centre", "place": "1.7 Å into the Al₀.₂₅Ga₀.₇₅N from interface 2", "bonds_angstrom": {"Ga314": 1.865, "Al274": 1.911, "Ga310": 1.961, "Ga318": 2.017}, "iao_charge": -0.89, "N 1s shift, eV": {"HSE06": 1.2, "r²SCAN": 1.13, "PBEsol": 1.02}, "parts_of_PBEsol's_shift_eV": {"initial_state": 1.04, "final_state": -0.02}, "change_eV": {"HSE06": 1.34, "r²SCAN": 1.26, "PBEsol": 1.16}, "parts_of_PBEsol's_change_eV": {"initial_state": 1.31, "final_state": -0.15}, "size_check_eV": 0.01}], "near_atoms_angstrom": {"Al306": [1.95, 1.13, 0.76], "Ga314": [-1.99, 1.11, 0.73], "Ga320": [-0.03, -2.28, 0.73], "Ga278": [-0.04, -0.02, -2.54], "N2": [1.57, 0.91, 2.52], "N302": [3.13, -0.01, -0.02], "N298": [1.56, 2.72, -0.02], "N10": [-1.63, 0.9, 2.55], "N16": [-0.03, -1.86, 2.55], "Ga22": [-0.02, -0.01, 3.18], "N292": [1.57, -2.78, -0.08], "N290": [-1.62, 2.75, -0.08], "N266": [-1.65, 0.94, -2.58], "N272": [-0.01, -1.9, -2.58], "N258": [1.58, 0.92, -2.65], "N301": [-3.27, -0.01, -0.02], "N299": [-1.65, -2.84, -0.02]}, "PBEsol's initial-state changes of the near atoms' lines, with no hole, eV": {"Al306 2p": 1.7, "Ga314 2p": 1.92, "Ga320 2p": 1.91, "Ga278 2p": 1.71, "N2 1s": 1.23, "N302 1s": 1.16, "N298 1s": 1.16, "N10 1s": 1.35, "N16 1s": 1.34, "Ga22 2p": 1.15, "N292 1s": 1.3, "N290 1s": 1.31, "N266 1s": 1.17, "N272 1s": 1.17, "N258 1s": 1.2, "N301 1s": 1.3, "N299 1s": 1.29}}, {"charge": "+1", "net_spin_moment_mu_B": 0, "Fermi levels at which our DFT code's HSE06 has it lowest of the charges that stayed at the defect, in eV over the valence edge of GaN where that layer comes nearest, in a gap of 3.21 eV": [0.45, 3.11], "place": "1.6 Å into the Al₀.₂₅Ga₀.₇₅N from interface 2", "atoms_with_a_hole": [{"atom": "Ga320", "which": "2.0 Å from the defect's centre", "place": "1.0 Å into the Al₀.₂₅Ga₀.₇₅N from interface 2", "bonds_angstrom": {"N299": 1.937, "N292": 1.937, "N16": 1.938}, "bond_angles_degrees": [109, 110, 110], "iao_charge": 0.68, "Ga 2p shift, eV": {"HSE06": 0.59, "r²SCAN": 0.53, "PBEsol": 0.5}, "parts_of_PBEsol's_shift_eV": {"initial_state": 0.88, "final_state": -0.38}, "change_eV": {"HSE06": 0.57, "r²SCAN": 0.49, "PBEsol": 0.47}, "parts_of_PBEsol's_change_eV": {"initial_state": 0.87, "final_state": -0.4}, "size_check_eV": 0.0}, {"atom": "Al306", "which": "2.1 Å from the defect's centre", "place": "0.9 Å into the Al₀.₂₅Ga₀.₇₅N from interface 2", "bonds_angstrom": {"N302": 1.856, "N2": 1.856, "N298": 1.857}, "bond_angles_degrees": [113, 113, 115], "iao_charge": 0.99, "Al 2p shift, eV": {"HSE06": 0.81, "r²SCAN": 0.72, "PBEsol": 0.7}, "parts_of_PBEsol's_shift_eV": {"initial_state": 1.05, "final_state": -0.35}, "change_eV": {"HSE06": 0.83, "r²SCAN": 0.74, "PBEsol": 0.72}, "parts_of_PBEsol's_change_eV": {"initial_state": 1.07, "final_state": -0.35}, "size_check_eV": 0.0}, {"atom": "N290", "which": "3.2 Å from the defect's centre", "place": "1.6 Å into the Al₀.₂₅Ga₀.₇₅N from interface 2", "bonds_angstrom": {"Al274": 1.898, "Ga314": 1.937, "Ga310": 1.952, "Ga318": 1.974}, "iao_charge": -0.9, "N 1s shift, eV": {"HSE06": 0.28, "r²SCAN": 0.26, "PBEsol": 0.23}, "parts_of_PBEsol's_shift_eV": {"initial_state": 0.21, "final_state": 0.02}, "change_eV": {"HSE06": 0.42, "r²SCAN": 0.39, "PBEsol": 0.37}, "parts_of_PBEsol's_change_eV": {"initial_state": 0.49, "final_state": -0.12}, "size_check_eV": 0.0}], "near_atoms_angstrom": {"Ga314": [-1.65, 0.9, 0.59], "Ga320": [-0.05, -1.87, 0.59], "Ga278": [-0.05, -0.03, -1.97], "Al306": [1.68, 0.97, 0.65], "N2": [1.56, 0.9, 2.5], "N302": [3.12, 0.0, 0.0], "N298": [1.56, 2.71, 0.0], "N10": [-1.61, 0.9, 2.53], "N16": [-0.03, -1.84, 2.53], "N258": [1.54, 0.89, -2.6], "N292": [1.55, -2.75, -0.07], "N290": [-1.61, 2.72, -0.07], "N272": [-0.01, -1.88, -2.55], "N266": [-1.63, 0.93, -2.55], "Ga22": [-0.03, -0.02, 3.19], "N301": [-3.25, -0.01, -0.01], "N299": [-1.63, -2.81, -0.01]}, "PBEsol's initial-state changes of the near atoms' lines, with no hole, eV": {"Ga314 2p": 0.87, "Ga320 2p": 0.87, "Ga278 2p": 0.92, "Al306 2p": 1.07, "N2 1s": 0.52, "N302 1s": 0.48, "N298 1s": 0.48, "N10 1s": 0.49, "N16 1s": 0.49, "N258 1s": 0.56, "N292 1s": 0.49, "N290 1s": 0.49, "N272 1s": 0.47, "N266 1s": 0.47, "Ga22 2p": 0.37, "N301 1s": 0.44, "N299 1s": 0.44}}, {"charge": "0", "net_spin_moment_mu_B": 1, "hirshfeld_spins_in_dft's_HSE06": {"Ga278": 0.2, "Al306": 0.1, "Ga314": 0.12, "Ga320": 0.13}, "Fermi levels at which our DFT code's HSE06 has it lowest of the charges that stayed at the defect, in eV over the valence edge of GaN where that layer comes nearest, in a gap of 3.21 eV": [3.12, 3.21], "place": "1.6 Å into the Al₀.₂₅Ga₀.₇₅N from interface 2", "atoms_with_a_hole": [{"atom": "Ga320", "which": "1.9 Å from the defect's centre", "place": "0.9 Å into the Al₀.₂₅Ga₀.₇₅N from interface 2", "bonds_angstrom": {"N16": 1.959, "N299": 1.96, "N292": 2.003}, "bond_angles_degrees": [106, 106, 110], "iao_charge": 0.6, "Ga 2p shift, eV": {"HSE06": -0.28, "r²SCAN": -0.28, "PBEsol": -0.26}, "parts_of_PBEsol's_shift_eV": {"initial_state": 0.3, "final_state": -0.56}, "change_eV": {"HSE06": -0.3, "r²SCAN": -0.32, "PBEsol": -0.3}, "parts_of_PBEsol's_change_eV": {"initial_state": 0.29, "final_state": -0.59}, "size_check_eV": 0.01}, {"atom": "Al306", "which": "1.9 Å from the defect's centre", "place": "1.0 Å into the Al₀.₂₅Ga₀.₇₅N from interface 2", "bonds_angstrom": {"N302": 1.874, "N298": 1.874, "N2": 1.909}, "bond_angles_degrees": [109, 109, 114], "iao_charge": 0.93, "Al 2p shift, eV": {"HSE06": -0.02, "r²SCAN": -0.05, "PBEsol": 0.01}, "parts_of_PBEsol's_shift_eV": {"initial_state": 0.63, "final_state": -0.62}, "change_eV": {"HSE06": 0.0, "r²SCAN": -0.03, "PBEsol": 0.03}, "parts_of_PBEsol's_change_eV": {"initial_state": 0.65, "final_state": -0.62}, "size_check_eV": 0.0}, {"atom": "N290", "which": "3.1 Å from the defect's centre", "place": "1.6 Å into the Al₀.₂₅Ga₀.₇₅N from interface 2", "bonds_angstrom": {"Al274": 1.9, "Ga310": 1.952, "Ga318": 1.974, "Ga314": 2.005}, "iao_charge": -0.89, "N 1s shift, eV": {"HSE06": -0.14, "r²SCAN": -0.14, "PBEsol": -0.14}, "parts_of_PBEsol's_shift_eV": {"initial_state": -0.12, "final_state": -0.02}, "change_eV": {"HSE06": 0.0, "r²SCAN": -0.01, "PBEsol": -0.01}, "parts_of_PBEsol's_change_eV": {"initial_state": 0.15, "final_state": -0.16}, "size_check_eV": 0.0}], "near_atoms_angstrom": {"Ga314": [-1.61, 0.76, 0.64], "Ga278": [0.07, 0.05, -1.89], "Ga320": [-0.15, -1.78, 0.64], "Al306": [1.6, 0.93, 0.54], "N2": [1.53, 0.88, 2.45], "N290": [-1.6, 2.65, -0.04], "N292": [1.49, -2.71, -0.04], "N302": [3.13, 0.0, -0.02], "N272": [0.0, -1.84, -2.54], "N266": [-1.59, 0.92, -2.54], "N298": [1.57, 2.72, -0.02], "Ga22": [-0.05, -0.03, 3.19], "N10": [-1.64, 0.89, 2.59], "N16": [-0.05, -1.87, 2.6], "N258": [1.63, 0.94, -2.69], "N301": [-3.28, -0.02, 0.0], "N299": [-1.67, -2.85, 0.0]}, "PBEsol's initial-state changes of the near atoms' lines, with no hole, eV": {"Ga314 2p": 0.31, "Ga278 2p": 0.17, "Ga320 2p": 0.29, "Al306 2p": 0.65, "N2 1s": 0.25, "N290 1s": 0.15, "N292 1s": 0.15, "N302 1s": 0.11, "N272 1s": 0.04, "N266 1s": 0.03, "N298 1s": 0.1, "Ga22 2p": 0.02, "N10 1s": 0.01, "N16 1s": 0.0, "N258 1s": -0.12, "N301 1s": 0.0, "N299 1s": -0.01}}], "agreement_of_the_functionals_on_the_changes": {"margin": 0.1, "all methods": {"on_each_atom's_sign": {"agree": 6, "disagree": 0, "too_close_to_tell": 2}, "on_each_pair's_order": {"agree": 26, "disagree": 0, "too_close_to_tell": 2}}, "r²SCAN against HSE06": {"on_each_atom's_sign": {"agree": 6, "disagree": 0, "too_close_to_tell": 2}, "on_each_pair's_order": {"agree": 26, "disagree": 0, "too_close_to_tell": 2}, "mean_difference": -0.0638, "mean_absolute_difference_as_percent_of_the_mean_size": 9.6, "mean_absolute_difference_in_changes_between_atoms_as_percent_of_their_mean_size": 6.9}, "PBEsol against HSE06": {"on_each_atom's_sign": {"agree": 6, "disagree": 0, "too_close_to_tell": 2}, "on_each_pair's_order": {"agree": 26, "disagree": 0, "too_close_to_tell": 2}, "mean_difference": -0.0813, "mean_absolute_difference_as_percent_of_the_mean_size": 13.4, "mean_absolute_difference_in_changes_between_atoms_as_percent_of_their_mean_size": 12.7}}, "median minutes for one hole on 32 CPUs, with each functional starting from the last one's orbitals": {"PBEsol": 10.7, "r²SCAN": 8.3, "HSE06": 108.7}, "run_times": ["single points of the ground state in VASP, in PBEsol, then r²SCAN, then HSE06, 4 runs (319 to 320 atoms): 9,010 to 19,788 s each on 32 vCPUs (AMD EPYC, Intel Xeon).", "single points with a core hole in VASP, in PBEsol, then r²SCAN, then HSE06, 17 runs (319 to 320 atoms): 5,582 to 21,022 s each on 32 vCPUs (AMD EPYC, Intel Xeon).", "single points with a core hole in VASP, in PBEsol, then r²SCAN, 2 runs (319 atoms): 2,060 to 2,564 s each on 32 vCPUs (AMD EPYC).", "single points with a core hole and no empty bands in VASP, from PBEsol's ground state, in PBEsol, then r²SCAN (319 atoms): 3,252 s on 32 vCPUs (AMD EPYC).", "single points with a core hole and no empty bands in VASP, from PBEsol's ground state, in PBEsol (319 atoms): 1,178 s on 32 vCPUs (Intel Xeon)."]}